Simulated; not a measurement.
{"title": "A matched pair for the selective deposition of Ru: RuCpEt(CO)₂, with no inhibitor, on Si₃N₄ and on SiO₂", "precursor": "RuCpEt(CO)₂ [dicarbonyl(cyclopentadienyl)(ethyl)ruthenium]", "co-reactant": "H₂ [hydrogen]", "series": ["Selective deposition: RuCpEt(CO)₂ [dicarbonyl(cyclopentadienyl)(ethyl)ruthenium], with no inhibitor, on two surfaces. The first is each member in turn, and the second is amorphous SiO₂ with 4.1 OH per nm²", "Selective deposition: each precursor, with no inhibitor, on two surfaces. The first is amorphous Si₃N₄ with 4.3 NH₂ and 4.3 NH per nm², and the second is amorphous SiO₂ with 4.1 OH per nm²"], "method": "Plane-wave PAW DFT, on periodic slabs. Learned potentials quenched any glass and proposed the poses and paths, and r²SCAN+rVV10 refined the lowest, so it gives the structures, bond lengths and charges. The other functionals' energies are single points on those structures, with hybrids only where the slab has a gap. A lower pose or path may exist, and only a few sorts of first reaction were searched.", "known_errors": "Such calculations failed our test of whether they predict a measured selectivity. A kinetic rule, which we fixed beforehand, turned their energies into a call of growth on one surface, on the other, or with no selectivity. It was right for 22 of 50 published cases (44%), where always saying “no selectivity” is right for 25. Of the 25 selective cases it got 6 and had 3 backwards, and it called 9 of the other 25 selective. Where all the functionals agreed it was right for 19 of 38. On 24 further cases it got 11, as does that same guess. This tests the slabs, the energies and that rule together, and says nothing of any one energy's accuracy. The simpler comparisons of rates that are given here weren't tested themselves, and neither they nor the methods' agreement should be read as a forecast of whether or where a film grows. Each surface is one small, ideal patch, which is taken to stay as it is. A rate is that of the most reactive site that was found, however scarce, so a face with few such sites can seem as reactive as one with many. Steps, grain boundaries, dirt, later reactions, the precursor's decomposition in the gas and the growth of nuclei are left out, so a ratio of first steps' rates isn't a film's selectivity. This method's transition states missed our check against measurements: r²SCAN+rVV10 put 18 of 19, mostly of small molecules on silicon and metals, lower against the gas than experiments do, and was off by 0.38 eV on average (76% of their mean size, or 3.7 decades in a rate at 250 °C), and rev-vdW-DF2 by 0.30 eV (59%). A second check judged r²SCAN+rVV10's mean errors by pass marks that we fixed beforehand. Its measurements are mostly of small molecules, and its desorptions mostly of weakly bound ones, near 200 K. The 55 free-energy barriers to desorption from metals were 22% off, mostly too high, which passes, but is no better than guessing one value for all (rev-vdW-DF2 was 30% off, mostly too low, and misses). Without Au and Ag r²SCAN+rVV10's error is 32%, which would miss. The 31 on bare oxides and graphite were 18% off, which passes (rev-vdW-DF2 was 29% off, and misses). The 20 prefactors of desorption were 1.5 decades off, mostly too high, which only just passes, but is no better than guessing one value for all. The 16 free-energy barriers to a first reaction on metals were 26% off, mostly too low, which misses (rev-vdW-DF2 was 26% off, mostly too low, and misses). The 14 free-energy barriers to a layer's decomposition on metals were 51% off, mostly too high, which misses, and is no better than guessing one value for all (rev-vdW-DF2 was 50% off, and misses). The worst was four times too high, in a perfect layer that left its fragments no free site, and 3 more layers gave no value. The 10 chances that a precursor reacts at a collision were 4.2 decades off, too high in 8, which misses, and is no better than guessing one value for all (rev-vdW-DF2 was 4.0 decades off, too high in 8, and misses). About half of those references are our estimates from the dose that saturates a face, whereas the calculation is for its best site. The 12 chances that H₂ or CH₄ reacts at a collision with a metal were 1.6 decades off, too high in 12, which passes (rev-vdW-DF2 was 1.0 decades off, too high in 10, and passes). The 43 full layers' densities were 27% off, which misses. On metals the outcome was right for 42 of 43 molecules that react on heating, and 18 of 27 that leave whole, which misses. Another 5 of its slowest cases hadn't ended. No rate was checked for a precursor of Mo, Ru or Hf, on a native oxide, or for any precursor on a layer. The Si₃N₄ slab isn't in its lowest form. The values here count from the slab as it was prepared, unless they say otherwise. The SiO₂ slab isn't in its lowest form. The values here count from the slab as it was prepared, unless they say otherwise.", "definitions": "Energies are electronic ones, in eV, with no zero-point term. A binding energy, a top and a reaction energy count from the surface and the molecule apart, and are negative where they lie lower. A reaction's top is its highest saddle, or what stands in for one, and its products may lie higher still. Its barrier is that top above the whole molecule's bound state, as it's given. No barrier was searched between that state and the gas or a path's start, so the desorption barrier is taken as the binding's size. A reaction's values are those of the site where its path was followed, and its product may lie lower at another. A table of the fastest reaction's rates takes each method's own fastest at each temperature. A star marks what is bound to the surface, and ·H a molecule or ligand that has taken up a hydrogen.", "rates": {"about": "Rates are by transition-state theory, from each named method's energies on r²SCAN+rVV10's structures, with a value for each temperature. The spread is the range of the methods' logarithms. rev-vdW-DF2 and optB88-vdW are close kin, so their agreement shows little. Gases are ideal, with their translation, rigid rotation, symmetry number and spin. Calculated vibrations are r²SCAN+rVV10's harmonic ones, of the whole molecule and of the surface's light atoms that it engages. A small imaginary one counts as real, and any under 50 cm⁻¹ is raised to that. Estimated vibrations come from a rule of ours, which turns a gas's rigid motions into soft vibrations and is fitted to calculated ones, so their prefactors are only typical ones. On 919 calculated states, most of them outside that fit, it misses the free energy's thermal part by 12% on average (about 13-fold in a rate at 280 °C), and by far more with bulky ligands, so it's shifted to match a like calculated state where there is one. Where H₂ meets a precursor's fragment, the estimate for a top or an added product is instead the median of the like calculated ones, which misses those by 7% on average. Every site is taken to cover 0.2 nm², to match the calculated one, to ignore its neighbours and to trap each molecule that strikes it while it's empty. Desorption follows from that by detailed balance. “At once” marks a constant over kT/h, about 10¹³ s⁻¹, where this theory fails and no spread is given. A reaction's rate is how fast an unreacted site is converted for good, if that were its only reaction. A product can fall back until its by-product leaves, or until a further step uses it up, which is assumed to take a second. Only the time that a site spends unreacted is counted, so a rate can exceed that step's. The rate includes the wait for a molecule, so it can't exceed the collisions, and methods that all reach that limit may still differ on the barrier. Tunnelling, other conformers and a weakly bound molecule's free gliding are left out, so the spread isn't the whole error. These are single steps on an ideal face, and not rates of growth.", "celsius": [150, 250, 350], "pressures_Pa": {"precursor": 10, "co-reactant": 100}}, "surfaces": {"Si₃N₄": {"is": "amorphous Si₃N₄ with 4.3 NH₂ and 4.3 NH per nm²", "note": "This is one patch of 1.2 nm² of one glass, whose sites differ from each other and from other patches'. Its top has tetrahedra that share an edge, which may be unusually reactive.", "slab's_band_edges_from_the_vacuum_eV": {"r²SCAN+rVV10": {"highest_filled": -4.53, "lowest_empty": -0.76}, "HSE06-D3(BJ)": {"highest_filled": -5.15, "lowest_empty": -0.75}}}, "SiO₂": {"is": "amorphous SiO₂ with 4.1 OH per nm²", "note": "This is one patch of 1.5 nm² of one glass, whose sites differ from each other and from other patches'. It has strained small rings, and hollows about 5 Å deep.", "slab's_band_edges_from_the_vacuum_eV": {"r²SCAN+rVV10": {"highest_filled": -8.15, "lowest_empty": -1.93}, "HSE06-D3(BJ)": {"highest_filled": -9.09, "lowest_empty": -1.75}}}}, "precursor_on_the_clean_surfaces": {"Si₃N₄": {"cell": "1.16 nm², 105 atoms before the gas, 1×1 k-points and 540 eV", "doubts": ["Some of these results are doubtful; see the notes after them."], "whole_molecule": {"held_by": "no bond or hydrogen bond, going by distances", "shortest_distances_Å": {"its C to the face's H": 2.48}, "bader_charge_of_the_bound_molecule_e": -0.03, "binding_energy_eV": {"r²SCAN+rVV10": -0.81, "rev-vdW-DF2": -0.7, "optB88-vdW": -0.93, "HSE06-D3(BJ)": -0.91, "ωB97M-V": -0.87, "spread": "0.23 eV (28%)"}, "vibrations": "calculated", "desorption": {"log10_prefactor_per_second_at_250_C": 17.7, "log10_rate_constant_per_second": {"r²SCAN+rVV10": [9.3, 10.9, 12.0], "rev-vdW-DF2": [10.6, 12.0, 12.9], "optB88-vdW": [7.9, 9.8, 11.0], "HSE06-D3(BJ)": [8.2, 10.0, 11.2], "ωB97M-V": [8.6, 10.4, 11.5], "spread": [2.7, 2.2, 1.9]}}}, "fastest_reaction_by_r²SCAN+rVV10_at_250_C": {"equation": "RuCpEt(CO)₂ → RuC₉H₁₀O₂*, with new covalent bonds", "doubts": ["Some of these results are doubtful; see the notes after them."], "sort": "a reaction in which the face's Si–N bond parts", "lengths_at_its_top_Å": {"Si–N, parting": 1.85, "O–Si, forming": 2.31, "C–N, forming": 1.51}, "bader_charge_of_the_gas's_atoms_at_its_end_e": -0.51, "barrier_eV": {"r²SCAN+rVV10": 1.17, "rev-vdW-DF2": 1.09, "optB88-vdW": 1.16, "HSE06-D3(BJ)": 1.18, "ωB97M-V": 1.31, "spread": "0.22 eV (19%)"}, "top_eV": {"r²SCAN+rVV10": 0.36, "rev-vdW-DF2": 0.39, "optB88-vdW": 0.23, "HSE06-D3(BJ)": 0.27, "ωB97M-V": 0.44, "spread": "0.21 eV (58%)"}, "vibrations": "calculated", "log10_prefactor_per_second_at_250_C": 11.1, "notes_on_the_results": {"doubts": ["By r²SCAN+rVV10 at 250 °C its product mostly falls back, so its rate rests on the assumed further step, and would be higher if that is quicker."]}}, "log10_rate_of_the_fastest_reaction_per_site_per_second": {"r²SCAN+rVV10": [-7.7, -7.7, -8.3], "rev-vdW-DF2": [-8.2, -9.3, -8.4], "optB88-vdW": [-6.3, -7.2, -6.3], "HSE06-D3(BJ)": [-6.7, -6.9, -7.8], "ωB97M-V": [-8.6, -8.3, -9.3], "spread": [2.3, 2.4, 3.0]}, "other_reactions": [{"equation": "N–H* + RuCpEt(CO)₂ → N–RuEt(CO)₂* + CpH", "r²SCAN+rVV10": {"top_eV": 0.87, "reaction_energy_with_the_by_product_in_the_gas_eV": 1.13}}, {"equation": "N–H* + RuCpEt(CO)₂ → N–Ru(C₅H₅)(CO)₂* + C₂H₆", "r²SCAN+rVV10": {"top_eV": 1.43, "reaction_energy_with_the_by_product_in_the_gas_eV": 0.97, "the_same_with_the_product_settled_to_a_lower_form_which_the_rates_do_not_use_eV": 0.62}}, {"equation": "RuCpEt(CO)₂ → Ru(C₅H₅)Et(CO)* + CO", "doubts": ["Its top is the highest structure on the lowest way through all that DFT's search calculated, and may be no true saddle."], "r²SCAN+rVV10": {"top_eV": 1.41, "reaction_energy_with_the_by_product_in_the_gas_eV": 0.75}}], "notes_on_the_results": {"doubts": ["D3's coefficients for Ru switch near these structures, by a step of about 0.13 eV for each such atom, so HSE06-D3(BJ)'s values are less sure."]}}, "SiO₂": {"cell": "1.45 nm², 101 atoms before the gas, 1×1 k-points and 540 eV", "doubts": ["Some of these results are doubtful; see the notes after them."], "whole_molecule": {"held_by": "2 hydrogen bonds between its O and the face's H", "shortest_distances_Å": {"its O to the face's H": 1.78}, "bader_charge_of_the_bound_molecule_e": 0.03, "binding_energy_eV": {"r²SCAN+rVV10": -1.08, "rev-vdW-DF2": -0.96, "optB88-vdW": -1.32, "HSE06-D3(BJ)": -1.16, "ωB97M-V": -1.03, "spread": "0.36 eV (33%)"}, "vibrations": "calculated", "desorption": {"log10_prefactor_per_second_at_250_C": 19.2, "log10_rate_constant_per_second": {"r²SCAN+rVV10": [7.8, 10.0, 11.4], "rev-vdW-DF2": [9.1, 11.1, 12.4], "optB88-vdW": [4.9, 7.6, 9.5], "HSE06-D3(BJ)": [6.8, 9.2, 10.8], "ωB97M-V": [8.3, 10.4, 11.8], "spread": [4.2, 3.5, 2.9]}}}, "fastest_reaction_by_r²SCAN+rVV10_at_250_C": {"equation": "O–H* + RuCpEt(CO)₂ → O–Ru(C₅H₅)(CO)₂* + C₂H₆", "doubts": ["Its top is the highest structure on the lowest way through all that DFT's search calculated, and may be no true saddle.", "Some of these results are doubtful; see the notes after them."], "sort": "exchange of its Et with the face's O–H", "lengths_at_its_top_Å": {"O–H, parting": 1.42, "Ru–C, parting": 2.34, "H–C, forming": 1.39, "Ru–O, forming": 3.1}, "barrier_eV": {"r²SCAN+rVV10": 1.19, "rev-vdW-DF2": 1.11, "optB88-vdW": 1.16, "HSE06-D3(BJ)": 1.22, "ωB97M-V": 1.09, "spread": "0.13 eV (11%)"}, "top_eV": {"r²SCAN+rVV10": 0.11, "rev-vdW-DF2": 0.14, "optB88-vdW": -0.16, "HSE06-D3(BJ)": 0.06, "ωB97M-V": 0.06, "spread": "0.30 eV (273%)"}, "reaction_energy_with_the_by_product_in_the_gas_eV": {"r²SCAN+rVV10": -1.17, "rev-vdW-DF2": -1.12, "optB88-vdW": -1.42, "HSE06-D3(BJ)": -1.27, "ωB97M-V": -1.4, "spread": "0.30 eV (26%)"}, "desorption_barrier_of_the_by_product_eV": {"r²SCAN+rVV10": 0.19, "rev-vdW-DF2": 0.16, "optB88-vdW": 0.24, "HSE06-D3(BJ)": 0.19, "ωB97M-V": 0.19, "spread": "0.08 eV (42%)"}, "vibrations": "calculated", "log10_prefactor_per_second_at_250_C": 14.1, "notes_on_the_results": {"doubts": ["An approximate top stands in for its transition state, so its rate is rough."]}}, "log10_rate_of_the_fastest_reaction_per_site_per_second": {"r²SCAN+rVV10": [-2.1, -2.0, -1.8], "rev-vdW-DF2": [-2.5, -2.2, -2.0], "optB88-vdW": [1.0, 0.6, 0.4], "HSE06-D3(BJ)": [-1.5, -1.5, -1.4], "ωB97M-V": [-1.5, -1.4, -1.4], "spread": [3.5, 2.8, 2.4]}, "other_reactions": [{"equation": "O–H* + RuCpEt(CO)₂ → O–RuEt(CO)₂* + CpH", "doubts": ["Some of these results are doubtful; see the notes after them."], "r²SCAN+rVV10": {"top_eV": 0.49, "reaction_energy_with_the_by_product_in_the_gas_eV": 1.08, "the_same_with_the_product_settled_to_a_lower_form_which_the_rates_do_not_use_eV": 0.85}, "notes_on_the_results": {"doubts": ["Its rate has the by-product leave before the product takes its settled form, which has more bonds to the face. If the two go together, the reaction may last more readily than its rate says, by up to 2.1 decades in r²SCAN+rVV10 at 250 °C."]}}, {"equation": "RuCpEt(CO)₂ → Ru(C₅H₅)Et(CO)* + CO", "r²SCAN+rVV10": {"top_eV": 1.34, "reaction_energy_with_the_by_product_in_the_gas_eV": 1.46, "the_same_with_the_product_settled_to_a_lower_form_which_the_rates_do_not_use_eV": 1.31}}], "notes_on_the_results": {"doubts": ["D3's coefficients for Ru switch near these structures, by a step of about 0.08 eV for each such atom, so HSE06-D3(BJ)'s values are less sure."]}}}, "co_reactant_on_what_the_precursor_leaves_at_250_C": {"Si₃N₄": {"the_fragment": "It's the product of RuCpEt(CO)₂ → RuC₉H₁₀O₂*, with new covalent bonds. The fragment is taken as given. By r²SCAN+rVV10 at 250 °C and 10 Pa it forms at 10^-6.7 s⁻¹ for each site, and falls back at 10^0.9 s⁻¹. An atom that is called the face's may be the fragment's.", "cell": "1.16 nm², 127 atoms before the gas, 1×1 k-points and 540 eV", "doubts": ["Some of these results are doubtful; see the notes after them."], "whole_molecule": {"held_by": "no bond or hydrogen bond, going by distances", "shortest_distances_Å": {"its H to the face's H": 2.5}, "bader_charge_of_the_bound_molecule_e": -0.01, "binding_energy_eV": {"r²SCAN+rVV10": -0.08, "rev-vdW-DF2": -0.08, "optB88-vdW": -0.12, "HSE06-D3(BJ)": -0.11, "ωB97M-V": -0.12, "spread": "0.04 eV"}, "vibrations": "calculated", "desorption": {"log10_rate_constant_per_second": {"r²SCAN+rVV10": ["at once", "at once", 13.1], "rev-vdW-DF2": ["at once", "at once", 13.1], "optB88-vdW": [12.7, 12.7, 12.8], "HSE06-D3(BJ)": [12.8, 12.9, 12.9], "ωB97M-V": [12.7, 12.8, 12.8], "spread": [null, null, 0.3]}}}, "fastest_reaction_by_r²SCAN+rVV10_at_250_C": {"equation": "Ru(C₅H₅)Et(CO)₂* + H₂ → RuHEt(CO)₂* + CpH", "sort": "transfer of its hydrogen to the fragment's C₅H₅", "lengths_at_its_top_Å": {"H–H, parting": 1.16, "H–C, forming": 1.35, "Ru–H, forming": 1.74}, "barrier_eV": {"r²SCAN+rVV10": 1.74, "rev-vdW-DF2": 1.77, "optB88-vdW": 1.78, "HSE06-D3(BJ)": 1.82, "ωB97M-V": 2.2, "spread": "0.46 eV (26%)"}, "top_eV": {"r²SCAN+rVV10": 1.66, "rev-vdW-DF2": 1.69, "optB88-vdW": 1.66, "HSE06-D3(BJ)": 1.71, "ωB97M-V": 2.08, "spread": "0.42 eV (25%)"}, "reaction_energy_with_the_by_product_in_the_gas_eV": {"r²SCAN+rVV10": 1.92, "rev-vdW-DF2": 1.87, "optB88-vdW": 1.95, "HSE06-D3(BJ)": 1.9, "ωB97M-V": 2.05, "spread": "0.18 eV (9%)"}, "desorption_barrier_of_the_by_product_eV": {"r²SCAN+rVV10": 0.77, "rev-vdW-DF2": 0.73, "optB88-vdW": 0.84, "HSE06-D3(BJ)": 0.76, "ωB97M-V": 0.79, "spread": "0.11 eV (14%)"}, "vibrations": "calculated", "log10_prefactor_per_second_at_250_C": 11.2}, "log10_rate_of_the_fastest_reaction_per_site_per_second": {"r²SCAN+rVV10": [-15.6, -11.8, -9.2], "rev-vdW-DF2": [-15.8, -12.0, -9.4], "optB88-vdW": [-15.6, -11.8, -9.2], "HSE06-D3(BJ)": [-16.1, -12.2, -9.6], "ωB97M-V": [-20.2, -15.7, -12.6], "spread": [4.6, 3.9, 3.4]}, "other_reactions": [{"equation": "Ru(C₅H₅)Et(CO)₂* + H₂ → RuH(C₅H₅)(CO)₂* + C₂H₆", "doubts": ["Its top is the highest structure on the lowest way through all that DFT's search calculated, and may be no true saddle."], "r²SCAN+rVV10": {"top_eV": 1.79, "reaction_energy_with_the_by_product_in_the_gas_eV": 1.95, "the_same_with_the_product_settled_to_a_lower_form_which_the_rates_do_not_use_eV": -0.78}}], "notes_on_the_results": {"doubts": ["D3's coefficients for Ru switch near these structures, by a step of about 0.12 eV for each such atom, so HSE06-D3(BJ)'s values are less sure."]}}, "SiO₂": {"the_fragment": "It's the product of O–H* + RuCpEt(CO)₂ → O–Ru(C₅H₅)(CO)₂* + C₂H₆. The fragment is taken as given. By r²SCAN+rVV10 at 250 °C and 10 Pa it forms at 10^-2.0 s⁻¹ for each site. That first reaction has doubts of its own. An atom that is called the face's may be the fragment's.", "cell": "1.45 nm², 115 atoms before the gas, 1×1 k-points and 540 eV", "whole_molecule": {"held_by": "no bond or hydrogen bond, going by distances", "shortest_distances_Å": {"its H to the face's H": 2.19}, "bader_charge_of_the_bound_molecule_e": 0.01, "binding_energy_eV": {"r²SCAN+rVV10": -0.1, "rev-vdW-DF2": -0.09, "optB88-vdW": -0.11, "HSE06-D3(BJ)": -0.11, "ωB97M-V": -0.1, "spread": "0.02 eV (20%)"}, "vibrations": "calculated", "desorption": {"log10_rate_constant_per_second": {"r²SCAN+rVV10": ["at once", "at once", "at once"], "rev-vdW-DF2": ["at once", "at once", "at once"], "optB88-vdW": ["at once", "at once", 13.1], "HSE06-D3(BJ)": ["at once", "at once", 13.1], "ωB97M-V": ["at once", "at once", "at once"]}}}, "fastest_reaction_by_r²SCAN+rVV10_at_250_C": {"equation": "Ru(C₅H₅)(CO)₂* + H₂ → RuH(C₅H₅)(CO)₂* + H*, with that H on an atom that held the fragment, and then RuC₇H₆O₂ leaves to the gas", "doubts": ["Some of these results are doubtful; see the notes after them."], "sort": "scission of its H–H bond across the fragment's bond to the face", "lengths_at_its_top_Å": {"H–H, parting": 0.76, "H–O, forming": 2.11, "Ru–H, forming": 2.37}, "barrier_eV": {"r²SCAN+rVV10": 1.15, "rev-vdW-DF2": 1.13, "optB88-vdW": 1.13, "HSE06-D3(BJ)": 1.19, "ωB97M-V": 1.19, "spread": "0.06 eV (5%)"}, "top_eV": {"r²SCAN+rVV10": 1.06, "rev-vdW-DF2": 1.04, "optB88-vdW": 1.02, "HSE06-D3(BJ)": 1.08, "ωB97M-V": 1.09, "spread": "0.07 eV (7%)"}, "reaction_energy_with_the_by_product_in_the_gas_eV": {"r²SCAN+rVV10": 0.25, "rev-vdW-DF2": 0.29, "optB88-vdW": 0.64, "HSE06-D3(BJ)": 0.24, "ωB97M-V": 0.35, "spread": "0.40 eV (160%)"}, "desorption_barrier_of_the_by_product_eV": {"r²SCAN+rVV10": 0.9, "rev-vdW-DF2": 0.83, "optB88-vdW": 1.1, "HSE06-D3(BJ)": 1.02, "ωB97M-V": 0.96, "spread": "0.27 eV (30%)"}, "vibrations": "calculated", "log10_prefactor_per_second_at_250_C": 12.0, "notes_on_the_results": {"doubts": ["Its by-product was taken away and the rest relaxed. A short scan of any bond that held it met nothing harder than the reaction itself, but no saddle was searched for, so the rate is an upper limit."]}}, "log10_rate_of_the_fastest_reaction_per_site_per_second": {"r²SCAN+rVV10": [-8.7, -6.1, -4.4], "rev-vdW-DF2": [-8.5, -6.0, -4.2], "optB88-vdW": [-8.3, -5.8, -4.1], "HSE06-D3(BJ)": [-8.9, -6.3, -4.5], "ωB97M-V": [-9.0, -6.4, -4.6], "spread": [0.7, 0.6, 0.5]}, "other_reactions": [{"equation": "Ru(C₅H₅)(CO)₂* + H₂ → RuH(CO)₂* + CpH", "r²SCAN+rVV10": {"top_eV": 1.81, "reaction_energy_with_the_by_product_in_the_gas_eV": 1.3}, "notes_on_the_results": {"doubts": ["At its path's end the fragment's metal has lost its last bond to the face, which the equation doesn't show."]}}]}}, "comparison": {"about": "These are calculated steps on ideal slabs, and no forecast of whether or where a film grows, even where the methods agree. A rule that we built on such steps called 22 of 50 published cases of selective deposition rightly (44%), where always saying “no selectivity” gets 25. What follows comes from the same states as the rates above. The precursor's uptake is how often an empty site gains it for at least a second. Where the bound molecule stays that long, every collision is assumed to count, less any that a calculated saddle before that state turns back. Otherwise it's the collisions times the chance of its likeliest reaction that leaves its central atom there. It has a range where a product can fall back or carry that atom off, or where the whole molecule, if it ignored its neighbours, would fill most sites but leaves within a second, as the further step that uses that state up takes a second or no time. Where r²SCAN+rVV10 has a by-product leave within that second, its calculated exit is the further step, and gives no range.", "log10_of_the_precursor's_uptake_on_Si₃N₄_over_that_on_SiO₂": {"r²SCAN+rVV10": [-5.6, -5.7, "-6.5 to -4.2"], "rev-vdW-DF2": [-5.8, "-7.0 to -4.8", "-6.4 to -4.2"], "optB88-vdW": [-7.4, "-7.9 to -6.1", "-6.7 to -5.4"], "HSE06-D3(BJ)": [-5.1, -5.4, "-6.4 to -3.9"], "ωB97M-V": [-7.1, -6.8, "-8.0 to -5.3"], "spread": [2.3, 2.5, 1.6]}, "at_250_C": "By r²SCAN+rVV10, on Si₃N₄ the precursor is taken up by reacting (RuCpEt(CO)₂ → RuC₉H₁₀O₂*, with new covalent bonds), at about 10^-8 s⁻¹. On SiO₂ the precursor is taken up by reacting (O–H* + RuCpEt(CO)₂ → O–Ru(C₅H₅)(CO)₂* + C₂H₆), at very roughly 10^-2 s⁻¹. On SiO₂ the top is approximate, so the rate is rough. Its calculated uptake is at least tenfold faster on SiO₂ by all 5 methods."}, "run_times": {"about": "Measured hours of all the calculations that this pair draws on, most of which other records share. A card is a GPU.", "programs": ["dft", "dft", "PET-MAD-S 1.6.0", "simple-dftd3 1.7"], "r²SCAN+rVV10": {"core_hours": 528.55, "card_hours": 0.69}, "rev-vdW-DF2": {"core_hours": 20.19}, "optB88-vdW": {"core_hours": 21.48}, "HSE06-D3(BJ)": {"core_hours": 29.01, "card_hours": 0.18}, "ωB97M-V": {"core_hours": 145.93, "card_hours": 0.41}, "searches, and other runs": {"core_hours": 300.43, "card_hours": 0.45}}}